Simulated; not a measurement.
{"formula": "Co2Ni5Pd5", "space_group": "C2/m", "property": "magnetic ground state among collinear orders", "method": {"name": "r²SCAN", "program": "dft", "known_error": "On metals of V to Ni other than oxides and halides in our tests, it told rightly whether a magnet has a net moment or is an antiferromagnet in 82 of 96, made strong magnets' net moments 14% too large on average, and gave moments to 13 of 22 that have no magnetic order. Its competing phases and elements may have used any of our builds. Put on one zero, their energies agreed within 0.13 meV per atom in nine of ten, but about one magnetic run in fifty ended in another state."}, "notes": ["The moments are spins alone, and a site's is that within a sphere whose radius is about 0.4 of its atom's shortest bond.", "A label such as Ni1 counts that element's sites, in the structure's order.", "Moments that are too large can reverse the polarisation's sign, as they do in iron.", "r²SCAN puts the magnetic metals Cr, Fe and Co too low in energy beside many of their compounds, so one that has been made can seem unstable, most of all where that element is among its competing phases.", "In our tests r²SCAN made most magnetic metals' net moments too large, a few by over half. A weak moment can be several times too large, and even a large one may not be real."], "caution": "Some of these results are doubtful; see the notes after them.", "values": {"magnetic_order": "ferromagnetic", "kind_of_order_is_decided_in_this_method": true, "net_moment_μB_per_formula_unit": 9.56, "magnetisation_T": 0.74, "site_moments_μB": {"Co": 2.16, "Ni1": 0.9, "Ni2": 0.94, "Ni3": 0.87, "Pd1": 0.22, "Pd2": 0.32, "Pd3": 0.3}, "spin_polarisation_at_fermi_level_percent": -71, "list_of_orders": [{"order": "parallel spins", "energy_meV_per_magnetic_atom": 0}, {"order": "spins opposed in none of the Co–Ni2 pairs at 2.50 Å, none of the Co–Co pairs at 2.50 Å, none of the Ni3–Ni3 pairs at 2.55 Å and half of the Ni2–Ni3 pairs at 2.73 Å", "energy_meV_per_magnetic_atom": 39}, {"order": "spins opposed in none of the Co–Ni2 pairs at 2.50 Å, none of the Co–Co pairs at 2.50 Å, all of the Ni3–Ni3 pairs at 2.55 Å and none of the Ni2–Ni3 pairs at 2.73 Å", "energy_meV_per_magnetic_atom": 49}]}, "structure": {"cell": {"a": 11.277, "b": 3.584, "c": 8.377, "beta": 116.96}, "sites": [["Co", "4i", 0.3284, 0, 0.0029], ["Ni", "2a", 0, 0, 0], ["Ni", "4i", 0.088, 0, 0.7648], ["Ni", "4i", 0.1692, 0, 0.4986], ["Pd", "2d", 0, 0.5, 0.5], ["Pd", "4i", 0.2517, 0, 0.2465], ["Pd", "4i", 0.4237, 0, 0.7572]], "relaxed_in": "r²SCAN", "starting_structure": "a calculated one from the Alexandria database"}, "ground_state": {"method": "r²SCAN", "program": "dft", "energy_above_hull_meV_per_atom": 56}, "notes_on_the_results": {"notes": ["By their coarse meshes of k-points, the list's energies can be several meV off.", "The polarisation is averaged over about 0.1 eV, and is negative since it favours the minority spin.", "This is the lowest state found from 38 collinear starts. The list's distances and energies, per Co or Ni atom, are from rougher runs with fewer k-points, on the structure relaxed from parallel spins. With the two compared states relaxed and with the full k-points, the best other state lies 39 meV per Co or Ni atom higher. The list leaves out further states, from +52 up."]}}